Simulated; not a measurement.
{"formula": "Mg2ZnGa3", "space_group": "Fmmm", "property": "plasma frequency and Fermi velocity", "method": {"name": "r²SCAN", "program": "Our DFT code and BoltzTraP2 26.3.1", "known_error": "In our tests on 28 metals, its plasma frequencies missed the measured ones by 13% in the median and were mostly too high, most of all in the magnets Fe and FeSn, at 1.7 and 2.6 times the measured."}, "notes": ["The sums over the Fermi surface are at 300 K, without spin–orbit coupling. The plasma frequency is Drude's, unscreened. All electrons are taken to have one mean free path λ, which isn't calculated. Correlations that make electrons heavier are left out."], "caution": "Some of these results are doubtful; see the notes after them.", "values": {"plasma_frequency_eV": 6.93, "rms_fermi_velocity_1e5_m_per_s": 11.0, "resistivity_times_mean_free_path_1e-16_ohm_m2": 12.1, "lowest_plasma_frequency_eV": 6.48, "highest_plasma_frequency_eV": 7.49, "resistivity_times_mean_free_path_along_best_axis_1e-16_ohm_m2": 10.9, "resistivity_times_mean_free_path_along_worst_axis_1e-16_ohm_m2": 13.6}, "structure": {"cell": {"a": 6.643, "b": 8.604, "c": 15.047}, "sites": [["Mg", "8f", 0.25, 0.25, 0.25], ["Mg", "8g", 0.2481, 0, 0], ["Zn", "8i", 0, 0, 0.1667], ["Ga", "8i", 0, 0, 0.3313], ["Ga", "16m", 0, 0.2492, 0.0838]], "relaxed_in": "r²SCAN", "starting_structure": "a calculated one from the Alexandria database"}, "ground_state": {"method": "r²SCAN", "program": "our DFT code", "energy_above_hull_meV_per_atom": 57, "magnetic_order": "none"}, "repeats": [{"of": "a sum over the Fermi surface", "report": ["Fermi surface at 300 K, on the structure that our DFT code relaxed, by BoltzTraP2 on VASP's bands in r²SCAN without spin–orbit coupling.", "The plasma frequency is 7.49 eV along a, 6.80 along b and 6.50 along c, with a root mean square of 6.94. The root-mean-square velocity is 11.0 × 10⁵ m/s. On its own k-mesh and at 300 K, this sum has 0.27 states per eV and atom at the Fermi level.", "With one mean free path for all electrons, the resistivity times that path is 10.9 × 10⁻¹⁶ Ω m² along a, 12.1 along b and 13.5 along c, with a harmonic mean of 12.1.", "Each run chooses its own uniform k-mesh, which here has 64,000 points, so part of any difference from another run may be the mesh's.", "These figures aren't quite converged: between the two densest k-meshes that this tool runs, the lowest, the middle and the highest plasma frequency differ by 0.32, 0.15 and 0.32 eV, and their root mean square by 4%.", "A check of the slopes at some points suggests that the interpolation makes the plasma frequency about 4% too low."], "run_times": {"this_calculation": ["BoltzTraP2, band interpolation and Boltzmann transport, 5 runs (12 atoms): from 13 s (7 bands, 433 irreducible k-points) to 56 s (7 bands, 3,030 irreducible k-points) on 4 vCPUs, summing to 2.0 min.", "BoltzTraP2, band interpolation and Boltzmann transport (12 atoms, 7 bands, 8,826 irreducible k-points): 4.8 min on 32 vCPUs (Intel Xeon)."]}}], "notes_on_the_results": {"notes": ["The plasma frequency is 7.49 eV along a, 6.78 along b and 6.48 along c, with a root mean square of 6.93. On their own k-mesh, these sums have 0.27 states per eV and atom at the Fermi level.", "The resistivity times λ is 10.9 × 10⁻¹⁶ Ω m² along a, 12.1 along b and 13.6 along c, with a harmonic mean of 12.1.", "These figures aren't quite converged: between the two densest k-meshes that were used, the lowest, the middle and the highest plasma frequency differ by 0.32, 0.15 and 0.32 eV, and their root mean square by 4%.", "A check of the slopes at some points suggests that the interpolation makes the plasma frequency about 5% too low.", "The remaining notes are on the crystal's structure and ground state.", "Another structure of this formula, one built by analogy with a form of Ca₂ZnGa₃, in space group Cm, lies 15 meV per atom below the crystal."]}, "run_times": {"this_property": ["Our DFT code, r²SCAN single point with band energies, 15 runs (12 atoms, 245 k-points): from 11 s (bands at 70 k-points) to 73 s (bands at 2,207 k-points) on 16 vCPUs (AMD EPYC), summing to 8.9 min.", "BoltzTraP2, band interpolation and Boltzmann transport, 5 runs (12 atoms): from 16 s (8 bands, 175 irreducible k-points) to 64 s (8 bands, 3,030 irreducible k-points) on 4 vCPUs (Intel Xeon), summing to 2.4 min.", "BoltzTraP2, band interpolation and Boltzmann transport (12 atoms, 8 bands, 8,826 irreducible k-points): 4.7 min on 32 vCPUs (AMD EPYC).", "Together these used 5.0 vCPU-hours."]}}